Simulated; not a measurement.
{"formula": "K6NbTlAs4", "space_group": "Pnma", "property": "relaxed structure and formation energy", "method": {"name": "r²SCAN+rVV10", "program": "dft"}, "notes": ["A learned potential took the relaxation's first steps, and DFT finished it. No distortion of lower symmetry was looked for, except any that an order of spins or orbitals brings, so the crystal may be unstable against one.", "The values with spin–orbit coupling rest on a further run, with no atom moved. All the others leave it out.", "The hull is built from a list of measured and predicted phases of these elements, in the same method. Most of those were relaxed by a learned potential and then loosely by DFT, which in a few left the potential's cell as it was.", "In our tests the cohesive energies of 22 transition metals missed by 0.4 eV per atom on average, and a compound carries its elements' errors in proportion.", "Without spin–orbit coupling, which lowers free atoms of Tl, Pb, Bi and Po, the cohesive energy is too high.", "A label such as K1 counts that element's sites, in the structure's order.", "The formation energy is relative to bcc K, bcc Nb, hcp Tl and grey As.", "Our list of phases has no other structure of this formula, so none was compared.", "The gap in r²SCAN+rVV10 is typically 20 to 30% too narrow, by our tests."], "structure": {"cell": {"a": 18.87, "b": 10.43, "c": 7.497}, "sites": [["K", "4c", 0.0035, 0.25, 0.0682], ["K", "4c", 0.1555, 0.25, 0.297], ["K", "8d", 0.0783, 0.0242, 0.7181], ["K", "8d", 0.242, 0.5409, 0.4888], ["Nb", "4c", 0.3317, 0.25, 0.5992], ["Tl", "4c", 0.4487, 0.25, 0.9491], ["As", "4c", 0.2062, 0.25, 0.7004], ["As", "4c", 0.3321, 0.25, 0.2711], ["As", "8d", 0.101, 0.5553, 0.2086]], "relaxed_in": "r²SCAN+rVV10", "before_relaxation": {"source": "a measured one from the Crystallography Open Database", "space_group": "Pnma", "cell": {"a": 18.786, "b": 10.444, "c": 7.715}, "sites": [["K", "4c", 0.0047, 0.25, 0.0588], ["K", "4c", 0.1508, 0.25, 0.3192], ["K", "8d", 0.0783, 0.0181, 0.7173], ["K", "8d", 0.2428, 0.5452, 0.4953], ["Nb", "4c", 0.3299, 0.25, 0.606], ["Tl", "4c", 0.4488, 0.25, 0.9359], ["As", "4c", 0.2045, 0.25, 0.7083], ["As", "4c", 0.3301, 0.25, 0.2887], ["As", "8d", 0.102, 0.5554, 0.2143]]}}, "values": {"formation_energy_eV_per_atom": -0.628, "energy_above_hull_meV_per_atom": 0, "cohesive_energy_eV_per_atom": 2.87, "band_gap_eV": 1.49, "gap_is_direct": false, "least_direct_gap_eV": 1.54, "density_g_per_cm3": 3.74, "volume_Å3_per_atom": 30.74, "magnetic_order": "none", "formation_energy_with_spin_orbit_eV_per_atom": -0.628, "band_gap_with_spin_orbit_eV": 1.45, "least_direct_gap_with_spin_orbit_eV": 1.49, "dimensions_of_bonding": 3, "is_polar": false, "nearest_neighbours_Å": {"Nb–As": 2.46, "Tl–As": 2.87, "K–As": 3.17, "K–K": 3.34}, "neighbours": {"K1": "5 K (1 at 3.34, 2 at 3.62 and 2 at 3.80 Å), 5 As (1 at 3.45, 2 at 3.51 and 2 at 3.83 Å), 1 Nb at 3.48 Å and 1 Tl at 3.76 Å", "K2": "4 As (1 at 3.17, 1 at 3.34 and 2 at 3.41 Å) and 1 K at 3.34 Å [KAs₄, with angles of 76, 106, 107 and 138°]", "K3": "5 As at 3.35 to 3.93 Å, 2 Tl at 3.54 and 3.62 Å and 3 K (1 at 3.60, 1 at 3.62 and 1 at 3.80 Å)", "K4": "6 As at 3.22 to 3.84 Å, 1 Nb at 3.57 Å and 6 K at 3.60 to 3.96 Å [KAs₆ octahedron, uneven bonds, angles 66 to 105°; 1 more Nb at 3.90 Å]", "Nb": "4 As (1 at 2.46, 1 at 2.49 and 2 at 2.53 Å), 1 Tl at 3.43 Å and 3 K (1 at 3.48 and 2 at 3.57 Å) [NbAs₄ tetrahedron]", "Tl": "3 As (2 at 2.87 and 1 at 3.27 Å, the nearest two 90° apart), 1 Nb at 3.43 Å and 5 K (2 at 3.54, 2 at 3.62 and 1 at 3.76 Å)", "As1": "1 Nb at 2.49 Å and 7 K at 3.17 to 3.49 Å", "As2": "1 Nb at 2.46 Å, 1 Tl at 3.27 Å and 8 K at 3.34 to 3.84 Å", "As3": "1 Nb at 2.53 Å, 1 Tl at 2.87 Å (Nb–As–Tl 78°) and 8 K at 3.39 to 3.93 Å"}, "lowest_mixture_of_other_formulas": [{"formula": "K7NbAs4", "space_group": "Pmn2_1", "share_of_atoms": 0.5, "formation_energy_eV_per_atom": -0.633, "structure_is_from": "the Materials Project"}, {"formula": "K5NbTl2As4", "space_group": "Pnma", "share_of_atoms": 0.5, "formation_energy_eV_per_atom": -0.595, "structure_is_by_analogy": true}], "energy_above_that_mixture_meV_per_atom": -14}, "measured": ["Measured at an unlisted temperature: a = 18.786 Å, b = 10.444 Å and c = 7.715 Å (Gascoin and Sevov, Inorganic Chemistry, 2002; COD 4318039). The relaxed volume is 2.5% smaller. In the measured cell, the relaxed fractional coordinates put every atom within 0.20 Å of its measured place.", "Measured: volume 31.54 Å³/atom (293 K, diffraction)."], "notes_on_the_results": {"notes": ["Through its 4 As, Nb shares an edge with 1 Tl, and a corner with 1 Tl. Through its 3 As, Tl shares an edge with 1 Nb, and a corner with 1 Nb. That count leaves out K.", "The relaxed crystal is itself among the listed phases, one from the Materials Project, and the Materials Project or the COD lists a sample in its space group.", "No moments survive from a start with parallel spins.", "The band gap is indirect, from a point near k = (0, 0.5, 0.43) to a point near k = (0, 0, 0.23). The least direct gap lies at a point near k = (0, 0, 0.3). Here k is in the reciprocal axes of the conventional cell."], "on_the_method": {"known_error": "On compounds with a large volume per atom in our tests, it missed measured formation enthalpies by 0.06 eV per atom and volumes by 1.7% on average. Its competing phases and elements may have used any of our builds. Put on one zero, their energies agreed within 0.13 meV per atom in nine of ten, but about one magnetic run in fifty ended in another state."}}, "run_times": {"relaxation_and_ground_state": ["The learned potential PET-MAD, first guess at the structure, which DFT may not use (48 atoms): 16 s on 4 vCPUs (AMD EPYC).", "r²SCAN+rVV10 single point, 3 runs (48 atoms): from 18 s (30 k-points) to 21 s (6 k-points) on 16 vCPUs, summing to 59 s.", "r²SCAN+rVV10 relaxation (48 atoms, 8 k-points, 7 steps): 50 s on 16 vCPUs (Intel Xeon).", "r²SCAN+rVV10 single point with band energies, 3 runs (48 atoms, 8 k-points): from 23 s (bands at 18 k-points) to 50 s (bands at 25 k-points) on 16 vCPUs, summing to 1.9 min.", "r²SCAN+rVV10+SOC single point with band energies (48 atoms, 6 k-points, bands at 16 k-points): 2.2 min on 16 vCPUs (Intel Xeon).", "Together these used 96 vCPU-minutes."]}}